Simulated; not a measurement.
{"formula": "Ni9SnSi2", "space_group": "P4/mmm", "property": "electric field gradients and quadrupole couplings", "method": {"name": "r²SCAN", "program": "our DFT code", "known_error": "In our tests on 74 crystals, none a known magnet or with a U, 83 quadrupole couplings lay typically 10% from the measured ones, but small ones can be far off, and in four salts with nearly degenerate d orbitals Fe's Mössbauer splittings were mostly 1.6 to 3 times too large."}, "notes": ["The gradients are for atoms at rest. Vzz is the tensor's principal value of largest size. A coupling is the size of eQVzz/h, for the isotope's tabulated quadrupole moment Q (Stone, IAEA, INDC(NDS)-0833, 2021). A site's number counts its element's sites in the structure's order.", "Spin–orbit coupling is left out, which can move the gradients at and beside Sn. In our tests it moved some heavy elements' by next to nothing, and Bi's in Bi₂Se₃ by over half.", "The gradient at Ni1, Ni2, Ni3 and Ni4 is less sure than the known error says. In our repeats of gradients over 0.3 × 10²¹ V/m² that passed our other checks, our DFT code's and VASP's sizes differed by over a quarter at 17 of 48 sites of Ni and 12 of 44 of Ir, against 4% of all others.", "The gradients are those of the magnetic state, whose order, uneven filling of the orbitals or slight distortion can give a site a gradient or an asymmetry that the structure's symmetry forbids. Where it makes a site's atoms differ, the largest is given. An NQR line leaves out the hyperfine field of that order, which would split it."], "caution": "Some of these results are doubtful; see the notes after them.", "values": {"sites": {"Ni1": {"Vzz_1e21_V_per_m2": -3.99, "asymmetry": 0.0, "Vzz_axis": "along c", "isotope": "61Ni", "quadrupole_coupling_size_MHz": 15.6, "highest_NQR_line_MHz": 7.81}, "Ni2": {"Vzz_1e21_V_per_m2": -4.74, "asymmetry": 0.05, "Vzz_axis": "at right angles to c", "isotope": "61Ni", "quadrupole_coupling_size_MHz": 18.6, "highest_NQR_line_MHz": 9.29}, "Ni3": {"Vzz_1e21_V_per_m2": -4.95, "asymmetry": 0.0, "Vzz_axis": "along c", "isotope": "61Ni", "quadrupole_coupling_size_MHz": 19.4, "highest_NQR_line_MHz": 9.69}, "Ni4": {"Vzz_1e21_V_per_m2": -4.57, "asymmetry": 0.01, "Vzz_axis": "at right angles to c", "isotope": "61Ni", "quadrupole_coupling_size_MHz": 17.9, "highest_NQR_line_MHz": 8.96}, "Sn": {"Vzz_1e21_V_per_m2": 3.72, "asymmetry": 0.0}, "Si": {"Vzz_1e21_V_per_m2": -0.34, "asymmetry": 0.0}}}, "structure": {"cell": {"a": 3.554, "c": 10.562}, "sites": [["Ni", "1a", 0, 0, 0], ["Ni", "2e", 0, 0.5, 0.5], ["Ni", "2g", 0, 0, 0.3412], ["Ni", "4i", 0, 0.5, 0.1837], ["Sn", "1c", 0.5, 0.5, 0], ["Si", "2h", 0.5, 0.5, 0.3399]], "relaxed_in": "r²SCAN", "starting_structure": "a calculated one from the Alexandria database"}, "ground_state": {"method": "r²SCAN", "program": "our DFT code", "energy_above_hull_meV_per_atom": 16, "magnetic_order": "ferromagnetic", "kind_of_order_is_decided_in_this_method": false}, "notes_on_the_results": {"notes": ["By Löwdin's projections, Ni2's d orbitals hold 8.87 electrons, and dxy + dx²−y² − (dxz + dyz)/2 − dz² is −0.03, with z along the axis of Vzz; Ni3's d orbitals hold 8.86 electrons, and dxy + dx²−y² − (dxz + dyz)/2 − dz² is −0.04, with z along the axis of Vzz; Ni4's d orbitals hold 8.90 electrons, and dxy + dx²−y² − (dxz + dyz)/2 − dz² is −0.03, with z along the axis of Vzz. These counts move charge from anions to cations, so they compare only between sites with like neighbours, and to about 0.03 electron. A positive imbalance makes Vzz more positive, but uneven p orbitals, which aren't counted, often outweigh it.", "At Sn and Si, a coarser mesh of k-points may change the gradient by up to a quarter, or by 0.04 × 10²¹ V/m² where it is small.", "The remaining notes are on the crystal's structure and ground state.", "The magnetic order is undecided, since the lowest states are too close to rank with confidence. DFT often gives a metal weak moments that the real one lacks, so this one's may not be real."]}, "run_times": {"this_property": ["Our DFT code, r²SCAN single point with electric field gradients, 2 runs (12 atoms, spin-polarised): 50 s (726 k-points) and 83 s (1,352 k-points) on 16 vCPUs (AMD EPYC).", "Our DFT code, r²SCAN single point (12 atoms, 726 k-points, spin-polarised): 52 s on 16 vCPUs (AMD EPYC).", "Together these used 49 vCPU-minutes."]}}